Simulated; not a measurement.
{"material": "amorphous Ge₁₈Te₅₂S₃₀", "nominal_atomic_percent": {"Ge": 18.0, "S": 30.0, "Te": 52.0}, "how_its_cells_were_made": "A learned potential (a NEP) cooled 6 melts of about 100 atoms (starting temperature 1200 K) at 0.7 K/ps, under 0.3 GPa, and another, PET-MAD, annealed them. VASP, in r²SCAN+rVV10 without spin, then relaxed each glass's atoms and volume at 0 K. The melts were cooled under a load, which was chosen to bring six trial glasses near their measured densities. So fast a quench leaves more disorder than a real glass has, and the composition may really crystallise or unmix.", "caution": "Some of these results are doubtful; see the notes after them.", "cell": "Number 1 of 5. One cell's values scatter about the glass's.", "atoms_in_the_cell": {"Ge": 18, "S": 30, "Te": 52}, "structure": {"method": "A learned potential's quench, last relaxed in r²SCAN+rVV10 by our DFT code.", "cubic_cell_side_angstrom": 14.741, "positions_angstrom": {"Ge": [[7.49, 3.56, 0.89], [8.4, 10.16, 2.95], [4.25, 8.4, 0.02], [4.53, 1.55, 0.26], [5.53, 14.17, 7.87], [4.68, 10.48, 9.84], [3.08, 14.04, 2.81], [4.61, 6.78, 5.46], [7.53, 0.79, 13.64], [5.13, 10.63, 13.28], [7.44, 8.98, 6.19], [4.79, 1.45, 5.02], [7.6, 7.95, 9.55], [9.94, 10.23, 0.43], [5.13, 11.05, 2.01], [9.7, 13.54, 13.86], [4.49, 5.0, 0.86], [4.27, 4.79, 3.33]], "S": [[8.76, 14.53, 12.08], [6.02, 2.1, 1.84], [5.07, 14.37, 3.72], [4.85, 8.84, 2.11], [9.0, 8.79, 4.6], [3.09, 11.79, 2.62], [2.93, 6.47, 4.02], [5.96, 8.55, 13.32], [5.41, 8.4, 9.59], [8.04, 7.23, 7.43], [5.37, 0.37, 13.31], [3.6, 3.44, 14.29], [6.72, 11.51, 3.55], [9.14, 11.43, 13.44], [5.94, 11.95, 0.15], [6.86, 2.04, 5.61], [7.8, 2.98, 13.51], [3.33, 2.92, 4.19], [5.3, 8.91, 5.48], [8.26, 8.92, 1.12], [3.08, 6.55, 0.05], [3.94, 6.26, 7.53], [5.6, 11.76, 11.45], [6.6, 5.62, 0.54], [10.17, 11.42, 2.31], [5.96, 14.65, 9.97], [2.75, 0.32, 0.83], [6.08, 5.35, 4.54], [3.03, 10.04, 13.86], [8.47, 14.56, 0.69]], "Te": [[0.94, 1.85, 12.5], [12.07, 1.77, 0.18], [14.68, 7.98, 12.26], [11.91, 13.76, 6.27], [10.71, 0.13, 8.5], [11.63, 0.56, 2.75], [9.28, 4.52, 9.15], [0.54, 8.88, 2.2], [2.04, 13.22, 9.84], [10.13, 11.44, 10.21], [12.32, 6.82, 7.44], [11.82, 4.93, 10.2], [4.88, 11.65, 7.5], [13.03, 1.66, 5.49], [13.83, 10.69, 0.75], [10.49, 5.4, 13.87], [9.19, 3.41, 2.79], [0.49, 2.89, 2.22], [14.58, 13.18, 7.94], [13.12, 11.82, 11.4], [0.98, 0.34, 4.19], [12.25, 13.89, 13.86], [1.19, 11.85, 5.94], [7.79, 5.9, 11.16], [3.42, 0.7, 7.08], [7.88, 11.2, 7.51], [2.13, 2.83, 10.22], [13.72, 13.49, 2.97], [14.04, 4.35, 4.22], [13.76, 8.45, 4.47], [12.01, 8.85, 14.45], [10.32, 3.09, 6.47], [4.53, 4.26, 10.91], [0.91, 12.64, 12.33], [0.85, 9.17, 6.42], [13.49, 9.34, 10.14], [0.3, 6.3, 8.67], [13.99, 2.71, 8.0], [11.67, 4.66, 1.53], [2.15, 10.01, 9.86], [9.47, 8.86, 11.05], [2.07, 4.75, 7.23], [14.5, 5.26, 0.61], [5.81, 3.64, 8.57], [0.15, 4.56, 12.68], [7.54, 14.49, 6.19], [10.76, 10.62, 7.66], [11.1, 3.19, 12.28], [11.05, 5.44, 5.39], [7.54, 1.81, 9.66], [2.28, 7.29, 10.91], [13.04, 0.83, 9.86]]}}, "density": {"method": "The volume that VASP's r²SCAN+rVV10 gave after the learned potential's quench.", "known_error": "It was about 4% under the measured density in 32 chalcogenide glasses and films.", "g_per_cm3": 4.62}, "thermal_conductivity": {"method": "Calculated by the harmonic theory of Allen and Feldman, in r²SCAN+rVV10 without spin, by our plane-wave PAW DFT code. That relaxed the cell's atoms again at its volume, to 0.003 eV/Å, and found its force constants by perturbation theory, at 300 eV and Γ. They were interpolated to 4×4×4 wavevectors. The long-ranged forces of the Born charges are left out in this cell, where the filled and empty levels at that k-point, which may be a defect's, lie within 0.5 eV, and the levels there are smeared by 0.05 eV. A mode's diffusivity sums its couplings to the others by the heat flux, and we gave that sum's delta function a Gaussian's standard deviation of 0.39 meV, which is four spacings of the lower half of the modes. The modes have Bose–Einstein statistics, and the structure is frozen at every temperature. Anharmonicity, the long free paths of sound waves, any electrons' heat and a film's interfaces are left out.", "known_error": "It usually reads low, and it failed its check on changes. For about 35 chalcogenide glasses and films at room temperature, it gave a median of about 0.75 of the measured value, and 0.6 to 1.15 for eight in ten. Most bulk selenides read about 0.7, as did Ge₂Sb₂Te₅, the best-measured film, while one laboratory's films and two Te-rich glasses mostly read high. It followed the changes among bulk Ge–Ga–Se glasses, but among like tellurides it did worse than assuming none. Other temperatures are unchecked, and many such glasses soften or crystallise below 600 K.", "cautions": ["Some of these results are doubtful; see the notes after them."], "at_300_k_w_per_m_k": 0.131, "along_x_y_and_z_at_300_k_w_per_m_k": [0.106, 0.154, 0.133], "by_temperature_w_per_m_k": {"100 K": 0.119, "150 K": 0.126, "200 K": 0.129, "250 K": 0.13, "300 K": 0.131, "400 K": 0.132, "500 K": 0.133, "600 K": 0.133}, "notes_on_the_results": {"cautions": ["In this cell, some interpolated modes away from Γ are imaginary, and are left out."]}}, "notes_on_the_results": {"caution": ["Some or all of this glass's cells have partly unmixed, into domains about as wide as a cell. So the values can depend on the cell's size, and needn't be a uniform glass's. "], "remarks": ["One melt gave no relaxation. The relaxation stalled."]}, "run_times": ["r²SCAN+rVV10 relaxation, perturbation theory and Allen–Feldman sums in our DFT code (100 atoms): 794 s on 16 vCPUs (AMD EPYC)."]}